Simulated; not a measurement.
{"step": "CuCl* + Si(CH3)3* → Cu* + SiCl(CH3)3*", "face": "Cu(111)", "about": "Part of a network of reactions for the thermal atomic layer deposition of Cu on itself. The slab was cut from the crystal at rev-vdW-DF2's lattice (a = 3.608 Å), and is 6.2 Å thick, with its lowest 50% of atoms held. In rev-vdW-DF2's tests of this slab with Cl, CO and an adatom, a finer k-mesh than the energies' moved an energy of adsorption by up to 0.02 eV (1.4%), a wider cell (where the site was the same) by 0.03 eV (2.2%), and more held layers by 0.04 eV (3.0%), where the percentages are of those energies' mean size.", "method": "Plane-wave PAW DFT in our DFT code. rev-vdW-DF2 made the structures and vibrations, from starts that learned potentials proposed, and r²SCAN+rVV10, optB88-vdW and RPBE are single points on those structures. optB88-vdW is close kin to rev-vdW-DF2, so their agreement shows little, and RPBE has no dispersion, so it binds large fragments too weakly. A star marks what is adsorbed. Each fragment is alone in its cell on a clean face, where a film that grows is crowded and rough. Energies are electronic, with no zero-point energy unless they say so. The slab is Cu64, with its lowest 32 atoms held, in a cell of 0.90 nm² by 25 Å, with a dipole correction. Its k-mesh is 2×2 shifted for structures and 4×4 shifted for energies, which are extrapolated from a Gaussian smearing of 0.2 eV. Each energy had a search for lower electronic states. rev-vdW-DF2's also tested for a magnet, and the other methods have spin only where it found one. Wavenumbers are with the slab held still, so by the reduced mass the stretch of a bond to one of its atoms is too low, by up to about half where that atom is much the lighter. Reactants and products are each at their lowest found, and apart, from runs that aren't among those timed here. For a metal complex that any cycle doses, a whole silane, H2, O2, O3 and N2O, that is only among the forms in which it lands from the gas. Atoms count as bonded within 1.22 times the sum of their covalent radii plus 0.1 Å, and hollows of different stacking aren't told apart.", "search": "The learned potential PET-MAD began 36 scans and 80 guesses with the bonds half made, and refined the lowest. DFT tried 1 of the lowest paths, and a lower one may exist. Moves between sites and conformers are taken to be faster than the step. One calculator jumped between all these structures, which is the likely cause of any warning on its trajectory's energy.", "known_errors": ["Against 15 barriers of small molecules on Ru, Rh, Ir and NiAl, derived from measurements (three are those of functionals that match molecular beams, one of them RPBE), the mean absolute error was 0.41 eV (46% of the mean size) in rev-vdW-DF2, 0.50 (55%) in r²SCAN+rVV10, 0.35 (39%) in optB88-vdW and 0.16 (18%) in RPBE. On average rev-vdW-DF2 put the 7 from the gas 0.56 eV (77%) too low, the 5 splittings on the surface 0.29 eV (31%) too low and the 3 recombinations 0.28 eV (22%) too high. In rev-vdW-DF2, 29 differences between them of over 0.2 eV (0.87 on average) were 58% off, and 86% had the right sign. So rev-vdW-DF2 missed our pass mark (0.2 eV and 25%, with differences under 50% off and 85% right in sign). RPBE met it. Trends between faces are barely tested. No measured case had a halogen, a precursor or a large ligand, or was on Mo or a silicide.", "In all 26 whole reactions that were checked against tabulated enthalpies (of metal halides, carbonyls and RuO₄), all four methods put the way from the gaseous precursor to the film too far uphill, by a mean 1.6 to 1.9 eV a molecule (47% to 57% of the mean size). Their spread doesn't show this error, and how it's shared among the steps is unknown.", "A random 162 steps were searched again on PET-MAD alone, about three times as hard and from another seed. In rev-vdW-DF2 its top was over 0.1 eV lower (about 14% of a typical barrier) in 24, and that much higher in 11. Only 10 of the lower ones were converged saddles that lead to the products, and those were at most 0.5 eV lower.", "As a test of the program alone, VASP made r²SCAN+rVV10 single points on the same structures for 1099 steps of smaller fragments without spin. Its barriers differed from our DFT code's by a mean 0.004 eV (0.6% of their mean size), and by at most 0.03."], "outcome": "On the lowest proposed path DFT couldn't converge this step's saddle, so the barrier is only an estimate, which may be too high or too low. The top is no stationary point: DFT relaxed it with its reacting coordinates held where PET-MAD's path was highest, and with springs on any other bond within the adsorbate that was about to part. Its distances from the slab were held too, as a first relaxation slid away from that point or was otherwise unsound. ", "reaction_energy_eV": {"rev-vdW-DF2": 0.19, "r²SCAN+rVV10": 0.48, "optB88-vdW": 0.12, "RPBE": -0.25, "range": "0.73 eV, 281% of their mean size (0.36 eV without RPBE)", "signs": "differ, but only by RPBE's"}, "in_rev-vdW-DF2": {"apart": {"CuCl*": "Cu to 3 Cu; Cl to 1 Cu", "Si(CH3)3*": "Si to 3 Cu", "Cu*": "Cu to 3 Cu", "SiCl(CH3)3*": "no bond to the slab"}, "at_the_top": {"bonds_to_the_slab_Å": {"Cu1–Cu(s)": [2.35, 2.36, 2.4], "Cl2–Cu(s)": [2.43, 2.47], "Si7–Cu(s)": [2.5, 2.5], "C8–Cu(s)": [2.31]}, "own_bonds_Å": {"Cl2–Si7": 2.25, "C3–Si7": 1.9, "Si7–C8": 2.08, "Si7–C12": 1.91}, "bader_charge_e": -0.35, "bader_charges_e": {"Cu1": -0.0, "Cl2": -0.65, "C3": -0.67, "Si7": 2.17, "C8": -0.58, "C12": -0.68}, "work_function_eV": {"clean": 5.02, "with_it": 4.29}, "d_band_centre_of_the_bonded_atoms_when_clean_eV": -2.44, "largest_move_of_a_slab_atom_Å": 0.22, "wavenumbers_cm-1": "70i 27i 48 66 80 84 96 114 131 136 177 185 221 257 260 305 342 346 376 586 604 664 694 744 787 824 841 1168 1236 1245 1367 1380 1395 1399 1403 1414 2870 2917 2922 2928 2977 2992 2999 3022 3031", "structure_Å": "Cu1 0.00 0.00 1.82; Cl2 1.08 3.91 2.06; C3 2.04 6.35 3.29; H4 2.30 7.42 3.32; H5 2.90 5.80 2.89; H6 1.87 6.00 4.32; Si7 0.46 6.05 2.27; C8 -0.11 8.05 2.43; H9 -0.13 7.88 3.52; H10 -1.12 8.42 2.20; H11 0.63 8.86 2.28; C12 -1.12 5.44 3.15; H13 -1.89 6.22 3.18; H14 -0.85 5.17 4.19; H15 -1.55 4.54 2.69; Cu(s) 0.03 -1.46 -0.02; Cu(s) -1.28 0.79 -0.01; Cu(s) 1.33 0.78 -0.02; Cu(s) 0.01 2.96 0.04; Cu(s) 1.30 5.25 0.05; Cu(s) 0.04 7.42 0.22"}}, "notes": ["SiCl(CH3)3* is taken as it lands from the gas, with no full bond from its Si to the slab. A form with one may be much lower, and may be the one in which it lands on another face."], "run_times": ["a search for a fragment's poses with the learned potential PET-MAD (66 atoms): 199 s on 16 vCPUs (AMD EPYC).", "a search for a step's saddles with the learned potential PET-MAD (79 atoms): 3,908 s on 16 vCPUs (AMD EPYC).", "rev-vdW-DF2 search for a saddle and its ends in our DFT code, with the learned potential PET-MAD choosing the steps (79 atoms): 1,663 s on 16 vCPUs (Intel Xeon).", "rev-vdW-DF2 relaxation of a slab in our DFT code (64 atoms): 33 s on 16 vCPUs (AMD EPYC).", "rev-vdW-DF2 single point on a slab in our DFT code, with a search for lower electronic states, 3 runs (64 to 79 atoms): 22 to 488 s each on 16 vCPUs (AMD EPYC).", "r²SCAN+rVV10 single point on a slab in our DFT code, with a search for lower electronic states, 2 runs (64 to 79 atoms): 210 to 242 s each on 16 vCPUs (AMD EPYC).", "optB88-vdW single point on a slab in our DFT code, with a search for lower electronic states, 2 runs (64 to 79 atoms): 73 to 160 s each on 16 vCPUs (Intel Xeon).", "RPBE single point on a slab in our DFT code, with a search for lower electronic states, 2 runs (64 to 79 atoms): 50 to 193 s each on 16 vCPUs (AMD EPYC, Intel Xeon).", "rev-vdW-DF2 relaxation of a held top in our DFT code, with the learned potential PET-MAD choosing the steps (79 atoms): 73 s on 16 vCPUs (AMD EPYC).", "rev-vdW-DF2 force constants of an adsorbate by finite differences in our DFT code, 3 runs (79 atoms): 559 to 949 s each on 16 vCPUs (AMD EPYC, Intel Xeon)."]}